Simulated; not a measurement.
{"series": "Ions by the loss of I from SnIX2, in the gas", "what_changes": "the ligand X", "about": "These values are gathered from the members' own records, and the series may have further members that aren't given here. A pair of members is compared in the methods that have both. The methods disagree on it if two put it in opposite orders, each by more than any stated margin, and it's otherwise too close to tell if one is within that margin. Signs are counted likewise. A percentage is null where the mean size is within the margin. Agreement between methods doesn't show that they're right.", "quantities": [{"quantity": "the threshold at 0 K of dissociative attachment, with the electron on what is lost, in eV", "methods_and_checks": ["A threshold is the least energy that an electron has to bring for the parts at rest, with no barrier or resonance calculated, and a negative one means that the step gives out energy. Single points in PySCF, in a triple-zeta basis with diffuse functions (quadruple zeta for CCSD(T)), on ωB97X-D3(BJ) structures, with a shared spin–orbit shift and, unless the value is vertical, zero-point energy. A member may never have been made. Each ion has the lowest form that any start reached. Other isomers weren't searched for, and may lie lower. Thresholds of attachment aren't checked against measurements."], "members": [{"member": "e⁻ + SnH2I → SnH2 + I⁻ (X = H)", "ωB97M-V": -1.29, "PBE0-D3(BJ)": -1.11, "r²SCAN-D4": -1.08, "B2GP-PLYP-D3(BJ)": -1.16, "CCSD(T)": -1.31}, {"member": "e⁻ + SnMe2I → SnMe2 + I⁻ (X = Me)", "ωB97M-V": -1.17, "PBE0-D3(BJ)": -1.0, "r²SCAN-D4": -0.98, "B2GP-PLYP-D3(BJ)": -1.05, "CCSD(T)": -1.19}, {"member": "e⁻ + SnF2I → SnF2 + I⁻ (X = F)", "ωB97M-V": -2.48, "PBE0-D3(BJ)": -2.3, "r²SCAN-D4": -2.26, "B2GP-PLYP-D3(BJ)": -2.39, "CCSD(T)": -2.5}, {"member": "e⁻ + SnCl2I → SnCl2 + I⁻ (X = Cl)", "ωB97M-V": -2.24, "PBE0-D3(BJ)": -2.07, "r²SCAN-D4": -2.06, "B2GP-PLYP-D3(BJ)": -2.15, "CCSD(T)": -2.26}, {"member": "e⁻ + SnBr2I → SnBr2 + I⁻ (X = Br)", "ωB97M-V": -2.13, "PBE0-D3(BJ)": -1.97, "r²SCAN-D4": -1.97, "B2GP-PLYP-D3(BJ)": -2.05, "CCSD(T)": -2.16}], "agreement": {"margin": 0.05, "all methods": {"on_each_member's_sign": {"agree": 5, "disagree": 0}, "on_each_pair's_order": {"agree": 10, "disagree": 0}}, "PBE0-D3(BJ) against ωB97M-V": {"on_each_member's_sign": {"agree": 5, "disagree": 0}, "on_each_pair's_order": {"agree": 10, "disagree": 0}, "mean_difference": 0.172, "mean_absolute_difference_as_percent_of_the_mean_size": 9.2, "mean_absolute_difference_in_changes_between_members_as_percent_of_their_mean_size": 1.4}, "r²SCAN-D4 against ωB97M-V": {"on_each_member's_sign": {"agree": 5, "disagree": 0}, "on_each_pair's_order": {"agree": 10, "disagree": 0}, "mean_difference": 0.192, "mean_absolute_difference_as_percent_of_the_mean_size": 10.3, "mean_absolute_difference_in_changes_between_members_as_percent_of_their_mean_size": 4.2}, "B2GP-PLYP-D3(BJ) against ωB97M-V": {"on_each_member's_sign": {"agree": 5, "disagree": 0}, "on_each_pair's_order": {"agree": 10, "disagree": 0}, "mean_difference": 0.102, "mean_absolute_difference_as_percent_of_the_mean_size": 5.5, "mean_absolute_difference_in_changes_between_members_as_percent_of_their_mean_size": 3.6}, "CCSD(T) against ωB97M-V": {"on_each_member's_sign": {"agree": 5, "disagree": 0}, "on_each_pair's_order": {"agree": 10, "disagree": 0}, "mean_difference": -0.022, "mean_absolute_difference_as_percent_of_the_mean_size": 1.2, "mean_absolute_difference_in_changes_between_members_as_percent_of_their_mean_size": 0.6}}}, {"quantity": "the threshold at 0 K of dissociative ionisation, in eV", "methods_and_checks": ["A threshold is the least energy that an electron has to bring for the parts at rest, with no barrier or resonance calculated, and a negative one means that the step gives out energy. Single points in PySCF, in a triple-zeta basis with diffuse functions (quadruple zeta for CCSD(T)), on ωB97X-D3(BJ) structures, with a shared spin–orbit shift and, unless the value is vertical, zero-point energy. A member may never have been made. Each ion has the lowest form that any start reached. Other isomers weren't searched for, and may lie lower. The check that follows covers only the members that are marked as within it. On 16 measured thresholds of dissociative ionisation (of halomethanes, three hydrides and three carbonyls), ωB97M-V is off by a mean of 0.25 eV (2.1%), which passes the limit of 3% that was set beforehand, as do its trends."], "members": [{"member": "e⁻ + SnH2I → SnH2⁺ (as loosely held pieces) + I + 2 e⁻ (X = H)", "note": "SnH2⁺ has 2 stretched or broken Sn–H bonds (2.47 Å) and 1 new H–H contact at a bonding distance (0.76 Å). Without the long bonds, its pieces are Sn (Hirshfeld charge +0.86) and H2 (Hirshfeld charge +0.14). So this value isn't comparable with an intact ion's.", "ωB97M-V": 9.36, "PBE0-D3(BJ)": 9.61, "r²SCAN-D4": 9.74, "B2GP-PLYP-D3(BJ)": 9.37, "CCSD(T)": 9.38}, {"member": "e⁻ + SnMe2I → SnMe2⁺ + I + 2 e⁻ (X = Me)", "ωB97M-V": 9.41, "PBE0-D3(BJ)": 9.54, "r²SCAN-D4": 9.58, "B2GP-PLYP-D3(BJ)": 9.52, "CCSD(T)": 9.51}, {"member": "e⁻ + SnF2I → SnF2⁺ + I + 2 e⁻ (X = F)", "ωB97M-V": 11.5, "PBE0-D3(BJ)": 11.62, "r²SCAN-D4": 11.63, "B2GP-PLYP-D3(BJ)": 11.65, "CCSD(T)": 11.6}, {"member": "e⁻ + SnCl2I → SnCl2⁺ + I + 2 e⁻ (X = Cl)", "ωB97M-V": 10.63, "PBE0-D3(BJ)": 10.75, "r²SCAN-D4": 10.77, "B2GP-PLYP-D3(BJ)": 10.74, "CCSD(T)": 10.69}, {"member": "e⁻ + SnBr2I → SnBr2⁺ + I + 2 e⁻ (X = Br)", "ωB97M-V": 10.27, "PBE0-D3(BJ)": 10.38, "r²SCAN-D4": 10.39, "B2GP-PLYP-D3(BJ)": 10.35, "CCSD(T)": 10.31}], "agreement": {"margin": 0.05, "all methods": {"on_each_member's_sign": {"agree": 5, "disagree": 0}, "on_each_pair's_order": {"agree": 9, "disagree": 1}}, "PBE0-D3(BJ) against ωB97M-V": {"on_each_member's_sign": {"agree": 5, "disagree": 0}, "on_each_pair's_order": {"agree": 9, "disagree": 0, "too_close_to_tell": 1}, "mean_difference": 0.146, "mean_absolute_difference_as_percent_of_the_mean_size": 1.4, "mean_absolute_difference_in_changes_between_members_as_percent_of_their_mean_size": 5.3}, "r²SCAN-D4 against ωB97M-V": {"on_each_member's_sign": {"agree": 5, "disagree": 0}, "on_each_pair's_order": {"agree": 9, "disagree": 0, "too_close_to_tell": 1}, "mean_difference": 0.188, "mean_absolute_difference_as_percent_of_the_mean_size": 1.8, "mean_absolute_difference_in_changes_between_members_as_percent_of_their_mean_size": 10.2}, "B2GP-PLYP-D3(BJ) against ωB97M-V": {"on_each_member's_sign": {"agree": 5, "disagree": 0}, "on_each_pair's_order": {"agree": 9, "disagree": 0, "too_close_to_tell": 1}, "mean_difference": 0.092, "mean_absolute_difference_as_percent_of_the_mean_size": 0.9, "mean_absolute_difference_in_changes_between_members_as_percent_of_their_mean_size": 5.6}, "CCSD(T) against ωB97M-V": {"on_each_member's_sign": {"agree": 5, "disagree": 0}, "on_each_pair's_order": {"agree": 9, "disagree": 0, "too_close_to_tell": 1}, "mean_difference": 0.064, "mean_absolute_difference_as_percent_of_the_mean_size": 0.6, "mean_absolute_difference_in_changes_between_members_as_percent_of_their_mean_size": 4.0}}}, {"quantity": "the threshold at 0 K of dissociative attachment, with the electron on what remains, in eV", "methods_and_checks": ["A threshold is the least energy that an electron has to bring for the parts at rest, with no barrier or resonance calculated, and a negative one means that the step gives out energy. Single points in PySCF, in a triple-zeta basis with diffuse functions (quadruple zeta for CCSD(T)), on ωB97X-D3(BJ) structures, with a shared spin–orbit shift and, unless the value is vertical, zero-point energy. A member may never have been made. Each ion has the lowest form that any start reached. Other isomers weren't searched for, and may lie lower. Thresholds of attachment aren't checked against measurements."], "members": [{"member": "e⁻ + SnH2I → SnH2⁻ + I (X = H)", "ωB97M-V": 0.5, "PBE0-D3(BJ)": 0.62, "r²SCAN-D4": 0.58, "B2GP-PLYP-D3(BJ)": 0.63, "CCSD(T)": 0.46}, {"member": "e⁻ + SnMe2I → SnMe2⁻ + I (X = Me)", "ωB97M-V": 1.04, "PBE0-D3(BJ)": 1.19, "r²SCAN-D4": 1.14, "B2GP-PLYP-D3(BJ)": 1.15, "CCSD(T)": 0.99}, {"member": "e⁻ + SnF2I → SnF2⁻ + I (X = F)", "ωB97M-V": -0.62, "PBE0-D3(BJ)": -0.45, "r²SCAN-D4": -0.41, "B2GP-PLYP-D3(BJ)": -0.52, "CCSD(T)": -0.61}, {"member": "e⁻ + SnCl2I → SnCl2⁻ + I (X = Cl)", "ωB97M-V": -0.91, "PBE0-D3(BJ)": -0.71, "r²SCAN-D4": -0.71, "B2GP-PLYP-D3(BJ)": -0.79, "CCSD(T)": -0.9}, {"member": "e⁻ + SnBr2I → SnBr2⁻ + I (X = Br)", "ωB97M-V": -0.94, "PBE0-D3(BJ)": -0.73, "r²SCAN-D4": -0.74, "B2GP-PLYP-D3(BJ)": -0.81, "CCSD(T)": -0.95}], "agreement": {"margin": 0.05, "all methods": {"on_each_member's_sign": {"agree": 5, "disagree": 0}, "on_each_pair's_order": {"agree": 9, "disagree": 0, "too_close_to_tell": 1}}, "PBE0-D3(BJ) against ωB97M-V": {"on_each_member's_sign": {"agree": 5, "disagree": 0}, "on_each_pair's_order": {"agree": 9, "disagree": 0, "too_close_to_tell": 1}, "mean_difference": 0.17, "mean_absolute_difference_as_percent_of_the_mean_size": 21.2, "mean_absolute_difference_in_changes_between_members_as_percent_of_their_mean_size": 4.3}, "r²SCAN-D4 against ωB97M-V": {"on_each_member's_sign": {"agree": 5, "disagree": 0}, "on_each_pair's_order": {"agree": 9, "disagree": 0, "too_close_to_tell": 1}, "mean_difference": 0.158, "mean_absolute_difference_as_percent_of_the_mean_size": 19.7, "mean_absolute_difference_in_changes_between_members_as_percent_of_their_mean_size": 6.7}, "B2GP-PLYP-D3(BJ) against ωB97M-V": {"on_each_member's_sign": {"agree": 5, "disagree": 0}, "on_each_pair's_order": {"agree": 9, "disagree": 0, "too_close_to_tell": 1}, "mean_difference": 0.118, "mean_absolute_difference_as_percent_of_the_mean_size": 14.7, "mean_absolute_difference_in_changes_between_members_as_percent_of_their_mean_size": 1.5}, "CCSD(T) against ωB97M-V": {"on_each_member's_sign": {"agree": 5, "disagree": 0}, "on_each_pair's_order": {"agree": 9, "disagree": 0, "too_close_to_tell": 1}, "mean_difference": -0.016, "mean_absolute_difference_as_percent_of_the_mean_size": 3.0, "mean_absolute_difference_in_changes_between_members_as_percent_of_their_mean_size": 3.2}}}]}